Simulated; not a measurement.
{"formula": "YbCd6", "space_group": "I23", "property": "sound speeds, the Debye temperature, and rough estimates of the thermal conductivity", "method": {"name": "Christoffel's equation for sound, starting from the crystal as relaxed in revPBE+D3", "program": "dft", "in_general": "The elastic constants, from strained cells in the ground state's own method, give the speeds and the Debye temperature. Cahill's model gives the conductivity of a glass, and Slack's formula a rough one for the crystal, with no scattering calculated and the anharmonicity guessed from Poisson's ratio. In our test on 51 measured crystals, with r²SCAN's elastic constants, Slack's was typically off by a factor of 2.6, either way. The ground state's own program gives the stresses. Our own scripts fit the elastic constants to them, and apply the published formulas.", "caveats": ["In the real crystal, the Cd₄ tetrahedron at the centre of each cluster takes several orientations at random. Here they all have the same idealised one, with corners on the threefold axes."]}, "caution": "Some of these results are doubtful; see the notes after them.", "structure": {"cell": {"a": 15.419}, "sites": [["Yb", "24f", -0.0017, 0.1874, 0.3004], ["Cd", "24f", -0.0004, 0.2385, 0.093], ["Cd", "8c", 0.434, 0.434, 0.434], ["Cd", "24f", 0.2004, 0.1181, 0.3393], ["Cd", "8c", 0.1565, 0.1565, 0.1565], ["Cd", "24f", -0.0014, 0.4048, 0.3437], ["Cd", "12d", 0.406, 0, 0], ["Cd", "8c", 0.8273, 0.8273, 0.8273], ["Cd", "24f", 0.7998, 0.8846, 0.6542], ["Cd", "12e", 0.1863, 0, 0.5]], "relaxed_in": "revPBE+D3", "starting_structure": "one of 1971 from the Crystallography Open Database, in which we moved one misplaced Cd site"}, "values": {"longitudinal_sound_speed_of_a_polycrystal_in_km/s": null, "shear_sound_speed_of_a_polycrystal_in_km/s": null, "Debye_mean_of_the_sound_speeds_in_km/s": null, "highest_sound_speed_in_any_direction_in_km/s": null, "lowest_sound_speed_in_any_direction_in_km/s": null, "acoustic_impedance_of_a_polycrystal_in_MRayl": null, "Debye_temperature_from_the_elastic_constants_in_K": null, "least_lattice_thermal_conductivity_at_300_K_by_Cahill's_model_in_W/(m_K)": null, "lattice_thermal_conductivity_at_300_K_by_Slack's_formula_in_W/(m_K)": null}, "notes_on_the_results": {"notes": ["Sound, from the elastic constants by the DFT code's revPBE+D3: there are no speeds to give.", "Stiffness: a strain of about 2% moves atoms by up to 0.67 Å, too far for the stresses to be taken as linear in it, so there are no reliable elastic constants. The crystal is very soft along that motion, or unstable. Atoms of the site Cd2 move furthest, one of them roughly along [110], under the strain ε₃ = −2%, ε₆ = +3%.", "A linear fit to the stresses all the same gives, in GPa, C₁₁ = 105, C₁₂ = 36.3, C₄₄ = 20.2 (atoms relaxed under strains of about 2%). Hill's mean of those gives a bulk modulus of 59.2 GPa and a shear modulus of 25.0 GPa. These numbers may be far off, and don't count as results."]}, "run_times": {"this_calculation": ["revPBE+D3 relaxation in a fixed cell for the elastic constants, 2 runs (84 atoms, 4×4×4 k-mesh, 8 steps): 2.3 to 5.8 h each on 32 vCPUs."]}}